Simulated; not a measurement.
{"formula": "Cu13Au2", "space_group": "P-1", "property": "plasma frequency and Fermi velocity", "method": {"name": "r²SCAN", "program": "The DFT code and BoltzTraP2 26.3.1", "known_error": "In our tests on 28 metals, its plasma frequencies missed the measured ones by 13% in the median and were mostly too high, most of all in the magnets Fe and FeSn, at 1.7 and 2.6 times the measured."}, "notes": ["The sums over the Fermi surface are at 300 K, without spin–orbit coupling. The plasma frequency is Drude's, unscreened. All electrons are taken to have one mean free path λ, which isn't calculated. Correlations that make electrons heavier are left out."], "caution": "Some of these results are doubtful; see the notes after them.", "structure": {"cell": {"a": 5.759, "b": 5.821, "c": 6.358, "alpha": 68.53, "beta": 69.02, "gamma": 83.86}, "sites": [["Cu", "1a", 0, 0, 0], ["Cu", "2i", 0.0708, 0.7482, 0.3941], ["Cu", "2i", 0.2037, 0.1917, 0.2038], ["Cu", "2i", 0.2704, 0.9405, 0.5987], ["Cu", "2i", 0.3434, 0.6743, 0.9998], ["Cu", "2i", 0.3933, 0.3931, 0.3923], ["Cu", "2i", 0.4742, 0.1263, 0.7977], ["Au", "2i", 0.1419, 0.4659, 0.7881]], "relaxed_in": "r²SCAN", "starting_structure": "a calculated one from the Alexandria database"}, "values": {"plasma_frequency_eV": 7.23, "rms_fermi_velocity_1e5_m_per_s": 9.3, "resistivity_times_mean_free_path_1e-16_ohm_m2": 9.22, "lowest_plasma_frequency_eV": 6.85, "highest_plasma_frequency_eV": 7.69, "resistivity_times_mean_free_path_along_best_axis_1e-16_ohm_m2": 8.43, "resistivity_times_mean_free_path_along_worst_axis_1e-16_ohm_m2": 10.1}, "ground_state": {"method": "r²SCAN", "program": "dft", "energy_above_hull_meV_per_atom": 21, "magnetic_order": "none"}, "notes_on_the_results": {"notes": ["The plasma frequency is 7.69 eV at 6° from [11−1], 7.11 at 5° from [1−10] and 6.85 at 15° from [111], with a root mean square of 7.23. On their own k-mesh, these sums have 0.29 states per eV and atom at the Fermi level.", "The resistivity times λ is 8.43 × 10⁻¹⁶ Ω m² at 6° from [11−1], 9.23 at 2° from [1−10] and 10.1 at 14° from [111], with a harmonic mean of 9.22.", "These figures aren't quite converged: between the two densest k-meshes that were used, the lowest, the middle and the highest plasma frequency differ by 0.29, 0.31 and 0.16 eV, and their root mean square by 3%.", "A check of the slopes at some points suggests that the interpolation makes the plasma frequency about 4% too low."]}, "run_times": {"this_property": ["r²SCAN single point with band energies, 41 runs (15 atoms, 245 k-points): from 33 s to 2.1 min (both of those: bands at 557 k-points) on 16 vCPUs, summing to 51 min.", "BoltzTraP2, band interpolation and Boltzmann transport, 3 runs (15 atoms, 7 bands): from 15 s (196 irreducible k-points) to 22 s (1,540 irreducible k-points) on 4 vCPUs (AMD EPYC), summing to 57 s.", "BoltzTraP2, band interpolation and Boltzmann transport, 2 runs (15 atoms, 7 bands): 47 s (4,497 irreducible k-points) and 7.4 min (12,802 irreducible k-points) on 32 vCPUs.", "Together these used 18 vCPU-hours."]}}